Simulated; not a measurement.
{"step": "Ru(chd)(CO)3* → Ru(chd)(CO)2* + CO*", "covered_by": "chd*, 2 in the cell, or 1.2 a nm²", "abbreviations": {"chd": "1,3-cyclohexadiene, C6H8"}, "face": "RuAl(100)", "about": "Part of a network of reactions for the thermal atomic layer deposition of RuAl on itself. The slab was cut from the crystal at rev-vdW-DF2's lattice (a = 2.993 Å), and is 8.8 Å thick, with its lowest 57% of atoms held and Al outermost. In rev-vdW-DF2 it had the lowest surface energy of 8 endings of 5 low-index faces that aren't polar, each in its smallest cell, at chemical potentials midway between those of the film's equilibria with its two neighbouring solids. In rev-vdW-DF2's tests of this slab with Cl, CO and an adatom, a finer k-mesh than the energies' moved an energy of adsorption by up to 0.02 eV (0.9%), a wider cell (where the site was the same) by 0.02 eV (0.9%), and more held layers by 0.02 eV (1.2%), where the percentages are of those energies' mean size.", "method": "Plane-wave PAW DFT in our DFT code. rev-vdW-DF2 made the structures and vibrations, from starts that learned potentials proposed, and r²SCAN+rVV10, optB88-vdW and RPBE are single points on those structures. optB88-vdW is close kin to rev-vdW-DF2, so their agreement shows little. RPBE has no dispersion, so it binds large fragments too weakly, to the slab and to each other. A star marks what is adsorbed. Energies are electronic, with no zero-point energy unless they say so. PET-MAD ran with D3 dispersion. The slab is Al72Ru54, with its lowest 72 atoms held, in a cell of 1.61 nm² by 30 Å, with a dipole correction. Its k-mesh is 2×2 shifted for structures and 3×3 for energies, which are extrapolated from a Gaussian smearing of 0.2 eV. Each energy had a search for lower electronic states. rev-vdW-DF2's also tested for a magnet, and the other methods have spin only where it found one. In a bond or a structure the slab's atoms are marked (s) and the layer's (l), and z is from the slab's highest atom under the layer alone. Atoms count as bonded within 1.22 times the sum of their covalent radii plus 0.1 Å, and hollows of different stacking aren't told apart. Wavenumbers are with the slab held still, so by the reduced mass the stretch of a bond to one of its atoms is too low, by up to about half where that atom is much the lighter. The layer is held still too, so the stretch of a heavy atom's bond to one of its light atoms can be several times too low. The layer's copies are spectators, and whatever the equation names is added to them. Every structure has that same count, which stay whole on the slab but are arranged anew, and its energy is taken against the layer alone, as its own search arranged it, which needn't be the lowest way. What is added can squeeze the spectators into the rest of a small cell, which can cost more than on a wide face at this coverage. Only a metal atom that is added, bare or in a complex, may bond to spectators, and not if one of its ligands is their like. Any other bond to one counts as another species, and so as another step. Whether such a layer would form, or last at a process's temperature, isn't tested here. Each reactant and product is at its lowest found, in a cell of its own with the whole layer. But Ru(chd)(CO)3* was sought by landing the free molecule, so a lower form may lie behind a barrier. A path may pass through such a form, and the values still count from the given one.", "the_layer_alone_in_rev-vdW-DF2": {"copies_by_their_bonds": {"C to 1 Al (×3)": 2}}, "search": "The learned potential PET-MAD began 18 scans and 40 guesses with the bonds half made, tried tops in 144 further arrangements of the spectators, and refined the lowest. DFT tried 2 of its lowest paths, and a lower one may exist. Moves between sites, of the spectators too, are taken to be faster than the step.", "known_errors": ["Against 15 barriers of small molecules on Ru, Rh, Ir and NiAl, derived from measurements (three are those of functionals that match molecular beams, one of them RPBE), the mean absolute error was 0.41 eV (46% of the mean size) in rev-vdW-DF2, 0.50 (55%) in r²SCAN+rVV10, 0.35 (39%) in optB88-vdW and 0.16 (18%) in RPBE. On average rev-vdW-DF2 put the 7 from the gas 0.56 eV (77%) too low, the 5 splittings on the surface 0.29 eV (31%) too low and the 3 recombinations 0.28 eV (22%) too high. In rev-vdW-DF2, 29 differences between them of over 0.2 eV (0.87 on average) were 58% off, and 86% had the right sign. So rev-vdW-DF2 missed our pass mark (0.2 eV and 25%, with differences under 50% off and 85% right in sign). RPBE met it. Trends between faces are barely tested. No measured case had a halogen, a precursor or a large ligand, or was on Mo or a silicide.", "In all 26 whole reactions that were checked against tabulated enthalpies (of metal halides, carbonyls and RuO₄), all four methods put the way from the gaseous precursor to the film too far uphill, by a mean 1.6 to 1.9 eV a molecule (47% to 57% of the mean size). Their spread doesn't show this error, and how it's shared among the steps is unknown.", "That check is of clean faces. Among spectators only two values were checked, water's binding among O on Ru and CO's barrier to burning among O on Rh (with 0.44 of a layer, against the measured 0.5), and the mean absolute error was 0.18 eV (20% of the mean size) in rev-vdW-DF2, 0.33 (37%) in r²SCAN+rVV10, 0.18 (21%) in optB88-vdW and 0.27 (30%) in RPBE. These are too few for a pass.", "A lower arrangement may exist. A fragment that is no step's reactant has seldom had such a start.", "Of 161 random states and tops on covered faces, a search twice as long from another seed found one lower by over 0.1 eV for 29 (18%), by 1.12 eV at most, and only a higher one for 25. It found one for 1 of the 2 that had none.", "In 14 random cases with no spin in the narrower cells, VASP's r²SCAN+rVV10 gave the saddles' heights over their two ends within 0.008 eV of this program's on average (1.0% of their mean size), and 0.04 eV at worst."], "outcome": "The top is a saddle that was converged on DFT's forces, with a negative curvature along its mode. DFT relaxations from its two sides gave the structures before and after it. Those could stop at 0.05 eV/Å, so either may be a shelf and no true minimum. It's the highest point of a path of several stages, not all of which DFT followed.", "top_above_the_reactants_eV": {"covered": {"rev-vdW-DF2": 1.0, "r²SCAN+rVV10": 1.01, "optB88-vdW": 1.06, "RPBE": 1.14, "range": "0.14 eV, 13% of their mean size (0.06 eV without RPBE)"}, "clean": {"rev-vdW-DF2": 0.59, "r²SCAN+rVV10": 0.61, "optB88-vdW": 0.63, "RPBE": 0.87}}, "top_above_the_free_molecule_eV": {"covered": {"rev-vdW-DF2": -0.43, "r²SCAN+rVV10": -0.45, "optB88-vdW": -0.61, "RPBE": 1.72, "range": "2.33 eV, 290% of their mean size (0.18 eV without RPBE)", "signs": "differ, but only by RPBE's"}, "clean": {"rev-vdW-DF2": -0.92, "r²SCAN+rVV10": -0.9, "optB88-vdW": -1.06, "RPBE": 0.92}}, "rise_of_the_top_from_the_clean_face_eV": {"rev-vdW-DF2": 0.49, "r²SCAN+rVV10": 0.45, "optB88-vdW": 0.44, "RPBE": 0.8, "range": "0.36 eV, 66% of their mean size (0.05 eV without RPBE)", "signs": "agree"}, "rates": {"about": "By transition-state theory, at kT/h over the highest in free energy of the top and the two sides, with no tunnelling, diffusion or count of equivalent paths. Where two fragments meet, a constant is per site, and is to be multiplied by both coverages. The adsorbate's atoms vibrate harmonically on a rigid slab, with imaginary modes and those under 50 cm⁻¹ raised to that, which understates the entropy of what is loosely bound. They leave out the layer's own vibrations and the entropy of its arrangements. The products apart have no energy here, so no rise to them is counted.", "°C": [200, 300, 400], "forward": {"rev-vdW-DF2_zero_point_change_to_the_top_eV": -0.02, "rev-vdW-DF2_prefactor_over_the_top_at_300_°C_per_s": "1.7e+12", "log10_rate_constant_per_s": {"rev-vdW-DF2": [1.8, 3.6, 4.9], "r²SCAN+rVV10": [1.8, 3.6, 4.9], "optB88-vdW": [1.2, 3.2, 4.5], "RPBE": [0.3, 2.4, 3.9], "range": [1.5, 1.2, 1.0], "range_without_RPBE": [0.6, 0.4, 0.4]}}, "from_the_gas": {"about": "Of an ideal gas that is trapped at every collision, and then either leaves or takes this step, on 15 sites a nm². It assumes a free way to where the path begins, which may be a ready hole in the layer, so the real chance may be orders of magnitude lower.", "collisions_per_site_and_s_at_10_Pa": [5000.0, 4500.0, 4200.0], "log10_chance_per_collision_if_the_way_in_is_free": {"rev-vdW-DF2": [-2.8, -3.6, -4.1], "r²SCAN+rVV10": [-2.6, -3.4, -4.0], "optB88-vdW": [-1.0, -2.0, -2.8], "RPBE": [-25.8, -22.6, -20.3], "range": [24.8, 20.6, 17.5], "range_without_RPBE": [1.8, 1.6, 1.3]}}}, "in_rev-vdW-DF2": {"apart": {"Ru(chd)(CO)3*": "Ru to 1 Al; C to 1 Al; O to 1 Al (×2)"}, "along_the_path": {"before": {"eV_against_the_top_on_the_structures_mesh": -0.59, "parting_Ru1–C18_Å": 2.23, "bonded": "Ru to 1 Al; C to 2 Al and 1 Ru; O to 1 Al (×2); C to 1 Al"}, "top": {"eV_against_the_top_on_the_structures_mesh": 0.0, "parting_Ru1–C18_Å": 3.15, "bonded": "Ru to 2 Al; C to 2 Al and 1 Ru; O to 1 Al (×2)"}, "after": {"eV_against_the_top_on_the_structures_mesh": -0.31, "parting_Ru1–C18_Å": 3.72, "bonded": "Ru to 2 Al; C to 2 Al and 2 Ru; O to 1 Al (×2)"}}, "at_the_top": {"bonds_to_the_slab_Å": {"Ru1–Al(s)": [2.93, 3.04], "C18–Al(s)": [1.94, 2.08], "C18–Ru(s)": [2.01], "O19–Al(s)": [1.83], "O21–Al(s)": [2.03]}, "own_bonds_Å": {"Ru1–C2": 2.17, "Ru1–C4": 2.18, "C2–C4": 1.43, "Ru1–C6": 2.3, "C4–C6": 1.44, "C6–C8": 1.51, "C8–C11": 1.53, "Ru1–C14": 2.31, "C2–C14": 1.43, "C11–C14": 1.52, "Ru1–C16": 1.9, "C16–O17": 1.17, "C18–O19": 1.31, "Ru1–C20": 1.81, "C20–O21": 1.21}, "bader_charge_e": -2.6, "bader_charges_e": {"Ru1": 0.45, "C2": -0.1, "C4": -0.11, "C6": -0.16, "C8": 0.06, "C11": 0.06, "C14": -0.12, "C16": 0.74, "O17": -1.15, "C18": -0.32, "O19": -1.28, "C20": 0.65, "O21": -1.32}, "work_function_eV": {"the_layer_alone": 3.52, "with_it": 3.64}, "wavenumbers_cm-1": "35 50 63 70 80 86 98 108 138 155 218 227 240 283 300 331 351 384 432 451 462 485 510 524 552 559 569 586 618 762 806 819 841 864 891 904 967 985 999 1059 1087 1110 1127 1197 1209 1233 1285 1308 1361 1370 1404 1418 1432 1683 1883 2707 2883 2897 3025 3043 3050 3083 3097", "to_the_nearest_spectators_Å": ["H5–H(l) 2.28", "C16–H(l) 2.74"], "structure_Å": "Ru1 0.00 0.00 2.64; C2 -0.63 0.39 4.68; H3 0.05 0.10 5.48; C4 -1.53 -0.56 4.10; H5 -1.56 -1.59 4.44; C6 -2.27 -0.11 2.95; H7 -2.86 -0.88 2.44; C8 -2.87 1.27 2.93; H9 -3.93 1.24 3.25; H10 -2.89 1.66 1.88; C11 -2.06 2.24 3.79; H12 -2.57 2.40 4.75; H13 -1.99 3.23 3.30; C14 -0.67 1.68 4.07; H15 0.08 2.41 4.39; C16 1.80 0.61 2.75; O17 2.89 0.94 3.00; C18 -0.48 2.23 0.47; O19 -0.91 3.13 1.32; C20 0.54 -1.67 2.17; O21 1.00 -2.72 1.81; Al(s) 1.14 1.23 0.11; Al(s) -1.11 -0.59 -0.01; Ru(s) -1.13 1.61 -1.33; Al(s) -1.36 3.98 -0.24; Al(s) 0.95 -2.76 -0.22; H(l) -1.82 -3.07 2.73; H(l) 1.85 3.30 2.23"}}, "notes": ["The two faces' tops are bound in unlike ways, so their difference includes a change of path.", "In RPBE the reactant lies above the free molecule at this structure, so barriers and rates from that state mean little there."], "doubts": ["The barrier to getting through the layer from the gas has no estimate here, and may be what limits this step.", "Some of these results are doubtful; see the notes after them."], "notes_on_the_results": {"doubts": ["On a rigid slab the saddle has no imaginary mode, so its lowest one is left out of the rates."]}, "run_times": ["a search for a fragment's layers with the learned potential PET-MAD (252 atoms): 9,763 s on 16 vCPUs (AMD EPYC).", "anneals by molecular dynamics, and relaxations with a learned potential, and not DFT (154 atoms): 64 s on one shared H100.", "relaxations with a learned potential, and not DFT (154 atoms): 2 s on one shared H100.", "rev-vdW-DF2 relaxation of a slab in our DFT code, 5 runs (154 atoms): 244 to 402 s each on 16 vCPUs (AMD EPYC, Intel Xeon).", "rev-vdW-DF2 single point on a slab in our DFT code, with a search for lower electronic states, 4 runs (154 to 175 atoms): 85 to 762 s each on 16 vCPUs (AMD EPYC, Intel Xeon).", "a search for a fragment's poses with the learned potential PET-MAD (147 atoms): 1,534 s on 16 vCPUs (AMD EPYC).", "a search for a step's saddles with the learned potential PET-MAD, 2 runs (147 to 175 atoms): 2,668 to 4,810 s each on 16 vCPUs (AMD EPYC).", "a search for a fragment's poses among spectators with the learned potential PET-MAD (175 atoms): 729 s on 16 vCPUs (Intel Xeon).", "rev-vdW-DF2 search for a saddle and its ends in our DFT code, with the learned potential PET-MAD choosing the steps (175 atoms): 2,829 s on 16 vCPUs (Intel Xeon).", "r²SCAN+rVV10 single point on a slab in our DFT code, with a search for lower electronic states, 2 runs (154 to 175 atoms): 253 to 427 s each on 16 vCPUs (AMD EPYC, Intel Xeon).", "optB88-vdW single point on a slab in our DFT code, with a search for lower electronic states, 2 runs (154 to 175 atoms): 390 to 399 s each on 16 vCPUs (Intel Xeon).", "RPBE single point on a slab in our DFT code, with a search for lower electronic states, 2 runs (154 to 175 atoms): 100 to 213 s each on 16 vCPUs (Intel Xeon).", "rev-vdW-DF2 force constants of an adsorbate by finite differences in our DFT code, 4 runs (175 atoms): 1,004 to 2,015 s each on 16 vCPUs (AMD EPYC, Intel Xeon)."]}